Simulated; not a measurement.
{"property": "XPS core-level shifts at a defect", "host": "β-Ga₂O₃", "formula": "Ga2O3", "space_group": "C2/m", "defect": "Mg on a site of Ga next to a vacancy of O", "symbol": "Mg_Ga–v_O(+1)", "charge": 1, "series": ["Core-level shifts of Mg in β-Ga₂O₃", "Core-level shifts of the host's atoms around a guest on a site of Ga next to a vacancy of O in β-Ga₂O₃"], "method": "Every value is calculated by DFT, and not measured, in the plane-wave PAW program VASP 6.6.1. The cell has 170 sites, on a lattice from r²SCAN in our DFT code, with one mean-value k-point, a cutoff of 410 eV, a finer grid for the density than usual and the PAW files Ga_d_GW, Mg_GW and O. The start is the lowest state of this charge in an earlier search of many sites, shapes and spins, in r²SCAN and HSE06. Its relaxation is in the meta-GGA r²SCAN, as a closed shell. That state's bonds, charges and core levels are used to choose at most three atoms, within 5.5 Å of the defect. On that structure, r²SCAN, the screened hybrid HSE06 and the GGA PBEsol give each one's binding energy as the difference of two total energies (ΔSCF), without and with a whole core hole. Its electron leaves the cell, the valence electrons relax, and the atoms and the other core electrons are held. The hole has no spin, and there is no spin–orbit coupling. Such an energy holds a constant of the PAW file, so only its shift is given, from a reference in the same supercell. Our own code aligns each cell with the perfect one by its far atoms' core levels, and takes out the potential of a charged defect's images, as Kumagai and Oba's point charges (Phys. Rev. B 89, 195205) in the crystal's calculated static permittivity. Bader charges are from critic2, with the smooth valence density summed in the whole density's basins, so they can differ from all-electron ones. The warm-ups start from neutral atoms' density, which in a charged cell draws a harmless warning from VASP's mixer (BRMIX).", "definitions": "A positive shift is to a higher binding energy. It's that between two peaks of one sample, with one Fermi level, in the limit of few defects. A defect that moves the Fermi level also moves all the peaks together, which isn't counted. A charged defect's own potential is counted, with no screening by free carriers or by a nearby defect of the other sign. The initial-state part is from the Kohn–Sham core level in the ground state, and the screening part is the rest, which is negative where the electrons screen the hole better than at the reference. The final state is the one that an SCF with a closed shell reached, and there are no satellites, widths or intensities. Few atoms lie beside a dilute defect, so a shift doesn't show that its peak could be seen. A small v is a vacancy.", "lab_check": "This method missed its lab check, whose mark was a mean miss of 25%. On 36 shifts of a host's atom with one or two known bonds changed, r²SCAN's mean miss was 0.63 eV, or 56% of the measured shifts' mean size (59% in HSE06 and 52% in PBEsol). Of the 34 that were measured at 0.3 eV or more, it gave 33 the right sign and 1 almost no shift, but it gave the smaller shift of Si–H in silicon the wrong sign. All are lines of O, C, Si, Ge or As, so no metal's line was checked, and none was measured at a lone defect in a bulk crystal. They are of the same bond at a surface, at an interface or in a film, where its strain, screening and charge differ. Our shift was too large in 13 of the 14 where our defect was charged (mostly O–H), and too small in 15 of the 22 where it was neutral. On 6 shifts between two forms of a guest, mostly in heavily doped or implanted samples, r²SCAN's mean miss was 2.55 eV (89%), with every sign right. Most of that miss is from two shifts in SiO₂ between forms of opposite charge, which it made about 2.5 times too large.", "known_error": "In our tests in r²SCAN, a cell about twice as large moved 35 shifts at 16 charged defects by a mean 0.02 eV (1.5% of their mean size) and at most 0.08, and 12 shifts at 6 neutral ones by a mean 0.04 eV (6%) and at most 0.15, at a deep defect in silicon. A cutoff of 600 eV with harder PAW files for the light elements moved 20 shifts by a mean 0.01 eV (0.7%). Like atoms' core levels in the perfect cells differ by up to 0.04 eV, and mostly by under 0.01, so a shift of under 0.1 eV means little. Searching 61 defects again, with three times the random moves, found a lower state at 7 of their 183 stable charges (4%).", "notes": ["In our test on one pair of gas molecules, the frozen core of this PAW file for Mg made the Mg 2p shift 13% larger than all-electron ΔSCF's in PySCF."], "lines": [{"line": "Mg 2p", "atom": "Mg1", "which": "the defect's own Mg", "neighbours_in_r²SCAN": "5 O at 1.91 to 2.11 Å", "Bader_charge_in_r²SCAN_e": 1.68, "against": "the line of Mg_Ga(-1) in the same crystal", "shift_eV": {"r²SCAN": 1.04, "HSE06": 1.07, "PBEsol": 1.03}, "agreement_between_methods": "The three methods agree on the sign. They span 0.04 eV, or 4% of their mean size.", "parts_in_r²SCAN_eV": {"initial_state": 1.01, "screening": 0.03}, "alignment_and_images_included_in_r²SCAN_eV": 0.54, "reference_sites_in_r²SCAN": [{"neighbours": "6 O at 1.99 to 2.14 Å", "Bader_charge_e": 1.69}]}, {"line": "O 1s", "atom": "O2", "which": "the O whose bonds the defect changes most, or one of several such, which is on or near a site of its own, 1.9 Å from the nearest part of the defect", "neighbours_in_r²SCAN": "2 Ga at 1.81 Å and 1 Mg at 1.91 Å", "Bader_charge_in_r²SCAN_e": -1.35, "against": "the line of O on the same kind of site in the perfect crystal", "shift_eV": {"r²SCAN": -0.25, "HSE06": -0.27, "PBEsol": -0.23}, "shift_from_the_mean_line_of_all_its_sites_eV": {"r²SCAN": -0.13, "HSE06": -0.14, "PBEsol": -0.12}, "agreement_between_methods": "The three methods agree on the sign. They span 0.04 eV, or 16% of their mean size.", "parts_in_r²SCAN_eV": {"initial_state": -0.46, "screening": 0.21}, "alignment_and_images_included_in_r²SCAN_eV": 0.2, "reference_sites_in_r²SCAN": [{"share": 0.33, "neighbours": "4 Ga at 1.87 to 2.08 Å", "Bader_charge_e": -1.31, "shift_from_the_mean_eV": 0.1}, {"is_this_atom's": true, "share": 0.33, "neighbours": "3 Ga at 1.84 to 1.94 Å", "Bader_charge_e": -1.3, "shift_from_the_mean_eV": 0.12}, {"share": 0.33, "neighbours": "3 Ga at 1.84 to 1.94 Å", "Bader_charge_e": -1.3, "shift_from_the_mean_eV": -0.22}]}, {"line": "Ga 2p", "atom": "Ga7", "which": "the Ga whose bonds the defect changes most, or one of several such, which is on or near a site of its own, 2.3 Å from the nearest part of the defect", "neighbours_in_r²SCAN": "5 O at 1.86 to 2.05 Å", "Bader_charge_in_r²SCAN_e": 1.94, "against": "the line of Ga on the same kind of site in the perfect crystal", "shift_eV": {"r²SCAN": 0.64, "HSE06": 0.66, "PBEsol": 0.65}, "shift_from_the_mean_line_of_all_its_sites_eV": {"r²SCAN": 0.6, "HSE06": 0.62, "PBEsol": 0.58}, "agreement_between_methods": "The three methods agree on the sign. They span 0.02 eV, or 3% of their mean size.", "parts_in_r²SCAN_eV": {"initial_state": 0.68, "screening": -0.04}, "alignment_and_images_included_in_r²SCAN_eV": 0.2, "reference_sites_in_r²SCAN": [{"share": 0.5, "neighbours": "4 O at 1.84 to 1.87 Å", "Bader_charge_e": 1.91, "shift_from_the_mean_eV": 0.04}, {"is_this_atom's": true, "share": 0.5, "neighbours": "6 O at 1.94 to 2.08 Å", "Bader_charge_e": 2.0, "shift_from_the_mean_eV": -0.04}]}], "structure_in_r²SCAN": {"shape": "One Mg lies on a 6-fold site of Ga, with 5 O at 1.91 to 2.11 Å. A 4-fold site of O is empty, 2.15 Å from the Mg. Of the host's other atoms, these have drawn together: Ga–Ga from 3.62 to 2.79 Å and O–Ga from 3.30 to 2.06 Å. The empty site of O is of kind 1 of 3, which has 4 Ga at 1.87 to 2.08 Å in the perfect crystal. The site of Ga that holds Mg is of kind 2 of 2, which has 6 O at 1.94 to 2.08 Å in the perfect crystal.", "largest_force_eV_per_Å": 0.03, "triplet_above_the_closed_shell_at_this_structure_and_k_point_eV": 3.49, "nearest_and_most_shifted_atoms": {"columns": "atom, x, y and z (Å from the defect's middle), Bader charge (e), and initial-state shift (eV; Ga 2p, Mg 2p and O 1s) from its own site in the perfect crystal, or for one of the defect's own atoms from its reference", "rows": ["Mg1 1.010 0.002 0.366 +1.68 +1.01", "O2 2.901 0.008 0.665 -1.35 -0.46", "O3 0.450 -1.553 1.479 -1.35 -0.34", "O4 0.444 1.556 1.479 -1.35 -0.33", "O5 0.955 1.503 -1.111 -1.34 +0.26", "O6 0.961 -1.500 -1.116 -1.34 +0.24", "Ga7 -0.787 1.685 -1.937 +1.94 +0.68", "Ga8 -0.781 -1.686 -1.941 +1.94 +0.67", "O9 -0.556 0.001 -2.861 -1.29 +0.77", "O10 -2.684 -1.536 -2.088 -1.28 +0.49", "Ga11 -3.185 0.006 1.476 +1.88 +0.62", "O12 -2.690 1.532 -2.089 -1.28 +0.50", "O13 -3.314 -1.535 0.538 -1.29 +0.38", "O14 -3.314 1.551 0.544 -1.29 +0.38", "Ga15 0.864 3.019 0.335 +1.99 +0.14", "Ga16 0.866 -3.020 0.336 +1.99 +0.12", "O17 -5.245 0.005 1.511 -1.31 +1.06"]}, "references": {"Mg_Ga(-1)": "One Mg lies on a 6-fold site of Ga, with 6 O at 1.99 to 2.14 Å. The site of Ga that holds Mg is of kind 2 of 2, which has 6 O at 1.94 to 2.07 Å in the perfect crystal."}, "primitive_cell_Å": ["0.0000 3.0398 0.0000", "-1.3888 0.0000 5.6410", "6.1283 -1.5199 0.0022"], "supercell_matrix": [[-2, -2, -1], [-4, 1, 0], [1, -1, -2]], "nearest_image_Å": 12.6}, "run_times": ["r²SCAN relaxation in VASP, with core levels and a triplet's single point, 2 runs (169 to 170 atoms): 1,369 to 1,881 s each on 16 vCPUs (AMD EPYC, Intel Xeon).", "r²SCAN relaxation of the perfect cell in VASP, with core levels (170 atoms): 1,010 s on 16 vCPUs (AMD EPYC).", "r²SCAN single point in VASP, and its Bader charges in critic2, 3 runs (169 to 170 atoms): 614 to 828 s each on 16 vCPUs (AMD EPYC, Intel Xeon).", "r²SCAN single points without a core hole and with each, in VASP, from a semilocal warm-up, 4 runs (169 to 170 atoms): 1,488 to 2,215 s each on 16 vCPUs (AMD EPYC).", "HSE06 single point without a core hole, in VASP, from a semilocal warm-up, 3 runs (169 to 170 atoms): 2,408 to 3,511 s each on 16 vCPUs (AMD EPYC).", "HSE06 single point with a core hole, in VASP, from a semilocal warm-up, 9 runs (169 to 170 atoms): 2,048 to 3,728 s each on 16 vCPUs (AMD EPYC, Intel Xeon).", "PBEsol single points without a core hole and with each, in VASP, from a semilocal warm-up, 4 runs (169 to 170 atoms): 679 to 1,507 s each on 16 vCPUs (AMD EPYC).", "PBEsol single point without a core hole, in VASP, from a semilocal warm-up (170 atoms): 371 s on 16 vCPUs (AMD EPYC)."]}